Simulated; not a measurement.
{"formula": "MnPt9Sn2", "space_group": "P4/mmm", "property": "relaxed structure and formation energy", "method": {"name": "r²SCAN", "program": "our DFT code", "known_error": "On magnetic metals in our tests, it missed measured formation enthalpies by 0.08 eV per atom and volumes by 2% on average. Its competing phases and elements may have used any of our builds. Put on one zero, their energies agreed within 0.13 meV per atom in nine of ten, but about one magnetic run in fifty ended in another state."}, "notes": ["A learned potential took the relaxation's first steps, and DFT finished it. No distortion of lower symmetry was looked for, except any that an order of spins or orbitals brings, so the crystal may be unstable against one.", "The values with spin–orbit coupling rest on a further run, with no atom moved and the spins started along c. All the others leave it out. In our tests on six compounds, our DFT code and VASP differed by 0.01 eV per atom on average in the coupling's effect on the formation energy.", "The hull is built from a list of measured and predicted phases of these elements, in the same method. Most of those were relaxed by a learned potential and then loosely by DFT, which in a few left the potential's cell as it was.", "In our tests the cohesive energies of 22 transition metals missed by 0.4 eV per atom on average, and a compound carries its elements' errors in proportion.", "The states at the Fermi level are averaged over about 0.1 eV.", "A label such as Pt1 counts that element's sites, in the structure's order.", "The formation energy is relative to antiferromagnetic δ-Mn (lower in r²SCAN than its usual form), fcc Pt and grey Sn.", "Our list of phases has no other structure of this formula, so none was compared.", "r²SCAN puts grey tin, the reference for Sn, about 0.1 eV per atom too far below white tin, the metal (against the real difference in Mehl et al., arXiv:2010.07168). So a metal's formation energy can be about 0.1 eV too high for each Sn atom, as our fit to measured intermetallics also finds, with a wide scatter. That changes its energy above the hull only where elemental Sn is a competing phase.", "r²SCAN can give a metal moments that are too large, or that the real one lacks, and can choose the wrong order."], "values": {"formation_energy_eV_per_atom": -0.425, "energy_above_hull_meV_per_atom": 8, "cohesive_energy_eV_per_atom": 5.5, "band_gap_eV": 0.0, "states_at_fermi_level_per_eV_per_atom": 0.61, "unenhanced_sommerfeld_coefficient_mJ_per_K2_per_mol_of_atoms": 1.44, "density_g_per_cm3": 17.86, "volume_Å3_per_atom": 15.87, "magnetic_order": "ferromagnetic", "kind_of_order_is_decided_in_this_method": true, "net_moment_μB_per_formula_unit": 5.16, "formation_energy_with_spin_orbit_eV_per_atom": -0.392, "band_gap_with_spin_orbit_eV": 0.0, "states_at_fermi_level_with_spin_orbit_per_eV_per_atom": 0.55, "dimensions_of_bonding": 3, "is_polar": false, "nearest_neighbours_Å": {"Mn–Pt": 2.76, "Pt–Pt": 2.76, "Pt–Sn": 2.82}, "neighbours": {"Mn": "12 Pt (8 at 2.76 and 4 at 2.82 Å) [cuboctahedron]", "Pt1": "8 Pt at 2.76 Å and 4 Mn at 2.82 Å [cuboctahedron]", "Pt2": "8 Pt (4 at 2.82 and 4 at 2.84 Å) and 4 Sn at 2.87 Å [cuboctahedron]", "Pt3": "4 Sn at 2.82 Å and 8 Pt (4 at 2.84 and 4 at 2.87 Å) [cuboctahedron]", "Pt4": "2 Mn at 2.76 Å, 8 Pt (2 at 2.76, 4 at 2.82 and 2 at 2.87 Å) and 2 Sn at 2.83 Å [cuboctahedron]", "Sn": "12 Pt (4 at 2.82, 4 at 2.83 and 4 at 2.87 Å) [cuboctahedron]"}, "shortest_distances_of_other_pairs_Å": {"Mn–Sn": 3.93, "Mn–Mn": 3.98, "Sn–Sn": 3.98}, "lowest_mixture_of_other_formulas": [{"formula": "Pt3Sn", "space_group": "Pm-3m", "share_of_atoms": 0.667, "formation_energy_eV_per_atom": -0.393, "structure_is_from": "the Materials Project"}, {"formula": "MnPt3", "space_group": "Pm-3m", "share_of_atoms": 0.333, "formation_energy_eV_per_atom": -0.515, "structure_is_from": "the Materials Project"}], "energy_above_that_mixture_meV_per_atom": 8}, "structure": {"cell": {"a": 3.984, "c": 11.998}, "sites": [["Mn", "1a", 0, 0, 0], ["Pt", "1c", 0.5, 0.5, 0], ["Pt", "2e", 0, 0.5, 0.5], ["Pt", "2h", 0.5, 0.5, 0.3317], ["Pt", "4i", 0, 0.5, 0.1598], ["Sn", "2g", 0, 0, 0.3273]], "relaxed_in": "r²SCAN", "before_relaxation": {"source": "a calculated one from the Alexandria database", "space_group": "P4/mmm", "cell": {"a": 4.018, "c": 12.057}, "sites": [["Mn", "1a", 0, 0, 0], ["Pt", "1c", 0.5, 0.5, 0], ["Pt", "2e", 0, 0.5, 0.5], ["Pt", "2h", 0.5, 0.5, 0.3311], ["Pt", "4i", 0, 0.5, 0.1587], ["Sn", "2g", 0, 0, 0.3269]]}}, "notes_on_the_results": {"notes": ["The relaxed crystal is itself among the listed phases, one from Alexandria."]}, "run_times": {"relaxation_and_ground_state": ["The learned potential PET-OMat, first guess at the structure, which DFT may not use (12 atoms): 13 s on 4 vCPUs (AMD EPYC).", "Our DFT code, r²SCAN single point, 2 runs (12 atoms, spin-polarised): 11 s (50 k-points) and 18 s (256 k-points, light settings) on 4 vCPUs (AMD EPYC).", "Our DFT code, r²SCAN single point, 10 runs (spin-polarised): from 12 s (12 atoms, 392 k-points, light settings) to 74 s (48 atoms, 98 k-points, light settings) on 16 vCPUs (AMD EPYC), summing to 4.5 min.", "Our DFT code, r²SCAN relaxation, 4 runs (spin-polarised, 4 steps): from 14 s (12 atoms, 196 k-points) to 76 s (24 atoms, 324 k-points) on 16 vCPUs (AMD EPYC), summing to 2.4 min.", "Our DFT code, r²SCAN single point with band energies (12 atoms, 648 k-points, bands at 126 k-points, spin-polarised): 34 s on 16 vCPUs (AMD EPYC).", "Our DFT code, r²SCAN single point with density of states (12 atoms, 150 k-points, 1,200-point k-mesh for the density of states, spin-polarised): 21 s on 16 vCPUs (AMD EPYC).", "Our DFT code, r²SCAN+SOC single point with density of states (12 atoms, 150 k-points, 1,200-point k-mesh for the density of states): 55 s on 16 vCPUs (AMD EPYC).", "Together these used 2.4 vCPU-hours."]}}